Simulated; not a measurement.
{"formula": "Hf5ZrN5", "space_group": "C2/m", "property": "relaxed structure and formation energy", "method": {"name": "r²SCAN", "program": "dft", "known_error": "On compounds other than oxides and halides in our tests, it missed measured formation enthalpies by 0.06 eV per atom and volumes by 1.6% on average. Its competing phases and elements may have used any of our builds. Put on one zero, their energies agreed within 0.13 meV per atom in nine of ten, but about one magnetic run in fifty ended in another state."}, "notes": ["A learned potential took the relaxation's first steps, and DFT finished it. No distortion of lower symmetry was looked for, except any that an order of spins or orbitals brings, so the crystal may be unstable against one.", "The values with spin–orbit coupling rest on a further run, with no atom moved. All the others leave it out.", "The hull is built from a list of measured and predicted phases of these elements, in the same method. Most of those were relaxed by a learned potential and then loosely by DFT, which in a few left the potential's cell as it was.", "In our tests the cohesive energies of 22 transition metals missed by 0.4 eV per atom on average, and a compound carries its elements' errors in proportion.", "The states at the Fermi level are averaged over about 0.1 eV.", "A label such as Hf1 counts that element's sites, in the structure's order.", "The formation energy is relative to hcp Hf, ω-Zr (lower in r²SCAN than its usual form) and N₂ molecules.", "Our list of phases has no other structure of this formula, so none was compared."], "structure": {"cell": {"a": 10.1, "b": 4.577, "c": 6.377, "beta": 108.61}, "sites": [["Hf", "2a", 0, 0, 0], ["Hf", "4i", 0.3309, 0, 0.168], ["Hf", "4i", 0.3316, 0, 0.6646], ["Zr", "2c", 0, 0, 0.5], ["N", "2d", 0, 0.5, 0.5], ["N", "4i", 0.1686, 0, 0.8357], ["N", "4i", 0.1712, 0, 0.3354]], "relaxed_in": "r²SCAN", "before_relaxation": {"source": "a calculated one from the Alexandria database", "space_group": "C2/m", "cell": {"a": 10.134, "b": 4.587, "c": 6.412, "beta": 108.59}, "sites": [["Hf", "2a", 0, 0, 0], ["Hf", "4i", 0.3304, 0, 0.1689], ["Hf", "4i", 0.3306, 0, 0.662], ["Zr", "2c", 0, 0, 0.5], ["N", "2d", 0, 0.5, 0.5], ["N", "4i", 0.1696, 0, 0.838], ["N", "4i", 0.1714, 0, 0.3341]]}}, "values": {"formation_energy_eV_per_atom": -1.747, "energy_above_hull_meV_per_atom": 49, "cohesive_energy_eV_per_atom": 7.33, "band_gap_eV": 0.0, "states_at_fermi_level_per_eV_per_atom": 0.3, "unenhanced_sommerfeld_coefficient_mJ_per_K2_per_mol_of_atoms": 0.72, "density_g_per_cm3": 12.53, "volume_Å3_per_atom": 12.7, "magnetic_order": "none", "formation_energy_with_spin_orbit_eV_per_atom": -1.745, "band_gap_with_spin_orbit_eV": 0.0, "states_at_fermi_level_with_spin_orbit_per_eV_per_atom": 0.29, "dimensions_of_bonding": 3, "is_polar": false, "nearest_neighbours_Å": {"Hf–N": 2.2, "Zr–N": 2.27}, "neighbours": {"Hf1": "4 N (2 at 2.27 and 2 at 2.28 Å), 10 Hf (2 at 3.17, 4 at 3.22 and 4 at 3.24 Å) and 2 Zr at 3.19 Å", "Hf2": "5 N at 2.20 to 2.29 Å, 10 Hf at 3.16 to 3.24 Å and 2 Zr at 3.21 Å", "Hf3": "5 N at 2.20 to 2.29 Å, 9 Hf at 3.16 to 3.23 Å and 3 Zr (1 at 3.17 and 2 at 3.22 Å)", "Zr": "6 N (2 at 2.27 and 4 at 2.29 Å) and 12 Hf at 3.17 to 3.22 Å [ZrN₆ octahedron]", "N1": "4 Hf (2 at 2.26 and 2 at 2.27 Å) and 2 Zr at 2.29 Å", "N2 and N3": "5 Hf at 2.20 to 2.29 Å and 1 Zr at 2.27 to 2.29 Å"}, "lowest_mixture_of_other_formulas": [{"formula": "Hf3N2", "space_group": "R-3m", "share_of_atoms": 0.455, "formation_energy_eV_per_atom": -1.608, "structure_is_from": "the Materials Project"}, {"formula": "HfZrN2", "space_group": "P6_3/mmc", "share_of_atoms": 0.364, "formation_energy_eV_per_atom": -1.97, "structure_is_from": "Alexandria"}, {"formula": "HfN", "space_group": "P6_3/mmc", "share_of_atoms": 0.182, "formation_energy_eV_per_atom": -1.918, "structure_is_from": "OQMD"}], "energy_above_that_mixture_meV_per_atom": 49}, "notes_on_the_results": {"notes": ["Through its 4 N, Hf1 shares edges with 2 Hf and 2 Zr, and corners with 12 Hf (Hf–N–Hf 90 to 179°). Through its 5 N, Hf2 shares edges with 6 Hf and 2 Zr, and corners with 7 Hf (Hf–N–Hf 91 to 180°) and 2 Zr. Through its 5 N, Hf3 shares edges with 5 Hf and 3 Zr, and corners with 9 Hf (Hf–N–Hf 90 to 180°). Through its 6 N, Zr shares edges with 12 Hf, and corners with 4 Hf and 2 Zr (Zr–N–Zr 180°).", "The HfN in the mixture lies 39 meV per atom below a measured form, which is in space group Fm-3m (COD 1539063).", "The relaxed crystal is itself among the listed phases, one from Alexandria.", "No lower state came from starting with parallel spins."]}, "run_times": {"relaxation_and_ground_state": ["The learned potential PET-MAD, first guess at the structure, which DFT may not use (11 atoms): 12 s on 4 vCPUs (Intel Xeon).", "r²SCAN single point, 2 runs (11 atoms): 11 s (240 k-points, light settings) and 19 s (72 k-points, spin-polarised) on 4 vCPUs (AMD EPYC).", "r²SCAN single point, 3 runs (11 atoms): from 7 s (240 k-points, spin-polarised, light settings) to 11 s (675 k-points) on 16 vCPUs (AMD EPYC), summing to 27 s.", "r²SCAN relaxation (11 atoms, 288 k-points, 6 steps): 14 s on 16 vCPUs (AMD EPYC).", "r²SCAN single point with band energies (11 atoms, 288 k-points, bands at 463 k-points): 17 s on 16 vCPUs (AMD EPYC).", "r²SCAN single point with density of states (11 atoms, 135 k-points, 1,080-point k-mesh for the density of states): 11 s on 16 vCPUs (AMD EPYC).", "r²SCAN+SOC single point with density of states (11 atoms, 135 k-points, 1,080-point k-mesh for the density of states): 48 s on 16 vCPUs (Intel Xeon).", "Together these used 34 vCPU-minutes."]}}